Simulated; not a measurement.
{"formula": "Np2OBr8", "space_group": "Immm", "property": "magnetic ordering temperature, exchange couplings and magnons", "method": {"name": "r²SCAN+rVV10 fit to collinear orders' energies, with a classical Monte Carlo", "program": "The DFT code and UppASD 6.0.2", "known_error": "Our tests had too few crystals with such spins to give its error."}, "notes": ["These values belong to the calculated collinear order, which may well not be the real one, and another order would have others.", "The couplings are from the energies of collinear orders, with the relaxed crystal held. 11 runs were made, in cells of up to 22 atoms. The k-meshes have 30 to 45 points.", "The Curie–Weiss temperature is much rougher than an ordering temperature, and can have the wrong sign where couplings compete.", "With the same couplings, quantum spins S would have mean-field and Curie–Weiss temperatures (S + 1)/S times as large as these classical ones.", "The remaining notes are on the crystal's structure and ground state.", "A partly filled 5f shell has several states in r²SCAN, and a calculation can end in one that is up to 0.1 eV per atom above the lowest, with another gap and another ranking of the magnetic orders.", "The ground state's moments on neptunium are the spins alone, without the orbital moments that spin–orbit coupling brings. The real moments on neptunium, and their order, may be quite different, or they may vanish.", "r²SCAN puts the filled 5f levels of neptunium too high and the empty ones too low, so the real gap may be much wider than r²SCAN's, as it was by 1.5 to 2 eV in our tests of three dioxides.", "With spin–orbit coupling a gap in r²SCAN+rVV10 is usually too narrow, so it needn't be nearer the real one than the gap without.", "r²SCAN+rVV10 can choose the wrong magnetic order, or give one to a crystal that really has none."], "caution": "Some of these results are doubtful; see the notes after them.", "structure": {"cell": {"a": 5.653, "b": 10.428, "c": 13.477}, "sites": [["Np", "4i", 0, 0, 0.1508], ["O", "2a", 0, 0, 0], ["Br", "4i", 0, 0, 0.3466], ["Br", "4j", 0.5, 0, 0.1407], ["Br", "8l", 0, 0.2518, 0.1457]], "relaxed_in": "r²SCAN+rVV10", "starting_structure": "a calculated one from the Alexandria database"}, "values": {"curie_temperature_K": null}, "ground_state": {"method": "r²SCAN+rVV10", "program": "dft", "energy_above_hull_meV_per_atom": 111, "magnetic_order": "ferromagnetic", "kind_of_order_is_decided_in_this_method": false}, "notes_on_the_results": {"notes": ["Because of the f moments of Np, none of the figures below is given as a value.", "They are fitted to E = −Σ J e·e over pairs of unit vectors, so a positive J favours parallel spins. There are 4 couplings, out to 7.0 Å, which take in those of longer bonds. The fit misses the energies by 0.17 meV per spin, where those energies span 3.4 meV per spin. So large a misfit could hide weak couplings that matter, so the results are rough. The spins are Np 2.0 μB, by the orders' net moments. Spin–orbit coupling is left out, and the functional describes the f moments of Np badly, so what follows may be far from the truth. One of the orders lies 1.3 meV per spin below the calculated order.", "The chief couplings in meV, each with the first atom's number of such neighbours: Np–Np −0.90 (1 at 4.06 Å), −0.58 (2 at 5.65 Å), +0.51 (4 at 6.51 Å), −0.15 (2 at 6.96 Å).", "All of one atom's couplings add up to: Np −0.32 meV.", "Cooled in UppASD, the model ends in a spiral with a period of about 11 Å, 1.3 meV per spin below this order. In that state the Np–Np pairs at 4.06 Å that are parallel in this order have a mean cosine of −1.00, and the Np–Np pairs at 5.65 Å that are parallel in this order have a mean cosine of −0.35.", "In a classical Monte Carlo (UppASD) the cooled state orders at 4.5 K, against 9.1 K in mean field. That state isn't the collinear order that was calculated. The Curie–Weiss temperature is −1.3 K for these classical spins.", "The remaining notes are on the crystal's structure and ground state.", "The crystal's relaxation moved far from the starting structure.", "The magnetic order is undecided, since the lowest states are too close to rank with confidence.", "The magnetic order is in doubt, since the runs that ranked the orders may have filled the orbitals differently."]}, "run_times": {"this_property": ["r²SCAN+rVV10 single point, 2 runs (11 atoms, 45 k-points, spin-polarised): 84 s to 2.3 min each on 4 vCPUs (Intel Xeon).", "r²SCAN+rVV10 single point, 9 runs (22 atoms, spin-polarised): from 55 s (45 k-points) to 7.7 min (30 k-points) on 16 vCPUs (Intel Xeon), summing to 25 min.", "UppASD, classical Heisenberg Monte Carlo temperature scan with the model's ground state (2 spins and 9 couplings per cell, supercells of some thousands of spins): 53 s on 16 vCPUs (AMD EPYC).", "Together these used 7.1 vCPU-hours."]}}